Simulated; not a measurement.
{"formula": "Ga2Se3", "space_group": "P2_1/c", "property": "orbital make-up of the electronic states", "method": {"name": "r²SCAN+rVV10, with Löwdin's projections of the states", "program": "our DFT code", "known_error": "In our tests on 61 crystals, our DFT code and VASP agreed within 0.05 eV on a centre and 1 point on a share nine times in ten, but another choice of orbitals often changes a share by 10 to 60% of itself, and typically moves a centre by 0.1 eV, or by 0.3 for an early metal's d and 0.7 for a metal's p."}, "notes": ["Our DFT code projects the states on free atoms' orbitals, made orthogonal by Löwdin's method, and our own script averages over energy, so counts and shares are approximate.", "A shell's centre is the mean energy of the middle 80% of its filled states, over all its element's atoms, and its marks are the means around their 10% and 90% points. Its count includes its share of the bonds, so a formally empty shell has one too.", "Energies are from the valence-band top, and states are counted down to −17 eV. A shell may have gaps between its marks, so its centre is a mean and needn't be a level. Weight in a distant band can pull a mark far out, and the centre too.", "The shares of the highest filled and the lowest empty state are means over any states that are degenerate with them. Those within 0.3 eV can differ, since a flatter band nearby can outweigh that state.", "The rest of the states lies in shells that aren't named, such as most elements' outer s, or in no orbital, as between the atoms.", "These states are calculated without spin–orbit coupling, which would split Se 4p.", "The remaining notes are on the crystal's structure and ground state.", "The gap in r²SCAN+rVV10 is typically 20 to 30% too narrow, by our tests."], "caution": "The crystal's structure or ground state is in some doubt; see the notes after the results.", "values": {"filled_shells": {"Ga 4s": {"electrons_per_atom": 1.0, "centre_eV": -7.01, "lower_mark_eV": -13.6, "upper_mark_eV": -4.1}, "Ga 4p": {"electrons_per_atom": 1.7, "centre_eV": null, "lower_mark_eV": null, "upper_mark_eV": -1.7}, "Se 4p": {"electrons_per_atom": 4.4, "centre_eV": -2.5, "lower_mark_eV": -5.7, "upper_mark_eV": -0.6}}, "shares_within_0.3_eV_of_the_valence_band_top_percent": {"Se 4p": 93, "Ga 4p": 4, "Ga 4s": 1, "the rest": 3}, "shares_within_0.3_eV_of_the_conduction_band_bottom_percent": {"Ga 4s": 43, "Se 4p": 35, "Ga 4p": 9, "the rest": 14}, "shares_of_the_highest_filled_state_percent": {"Se 4p": 95, "Ga 4p": 2, "the rest": 3}, "shares_of_the_lowest_empty_state_percent": {"Ga 4s": 47, "Se 4p": 30, "Ga 4p": 5, "the rest": 18}}, "structure": {"cell": {"a": 6.647, "b": 11.974, "c": 13.144, "beta": 90.19}, "sites": [["Ga", "4e", 0.0686, 0.0648, 0.3216], ["Ga", "4e", 0.0837, 0.7501, 0.8152], ["Ga", "4e", 0.4196, 0.0946, 0.6925], ["Ga", "4e", 0.4304, 0.0929, 0.1695], ["Se", "4e", 0.072, 0.0737, 0.1317], ["Se", "4e", 0.0833, 0.737, 0.1373], ["Se", "4e", 0.0926, 0.0964, 0.6023], ["Se", "4e", 0.4123, 0.7427, 0.902], ["Se", "4e", 0.4125, 0.0785, 0.8705], ["Se", "4e", 0.4269, 0.0824, 0.3595]], "relaxed_in": "r²SCAN+rVV10", "starting_structure": "a guess, made by putting other elements into a known structure and scaling its cell"}, "ground_state": {"method": "r²SCAN+rVV10", "program": "our DFT code", "energy_above_hull_meV_per_atom": 31, "magnetic_order": "none"}, "notes_on_the_results": {"notes": ["Part of Ga 4p lies far down, among the s bands, which pull its lower mark down to −13.2 eV, and can pull its centre too, which comes out at −5.66 eV, so neither is given as a value.", "The remaining notes are on the crystal's structure and ground state.", "The crystal lies 31 meV per atom above another structure of this formula, a measured one (COD 2020137) in space group Cc."]}, "run_times": {"this_property": ["Our DFT code, r²SCAN+rVV10 single point with density of states (40 atoms, 36 k-points, 225-point k-mesh for the density of states): 9.4 min on 16 vCPUs (Intel Xeon)."]}}